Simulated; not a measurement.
{"fragment": "BF3", "formula": "BF3", "face": "W(110)", "about": "Part of a network of reactions for the thermal atomic layer deposition of W on itself. The slab was cut from the crystal at rev-vdW-DF2's lattice (a = 3.172 Å), and is 6.7 Å thick, with its lowest 50% of atoms held. In rev-vdW-DF2's tests of this slab with Cl, CO and an adatom, a finer k-mesh than the energies' moved an energy of adsorption by up to 0.04 eV (2.1%), a wider cell (where the site was the same) by 0.010 eV (0.5%), and more held layers by 0.02 eV (0.8%), where the percentages are of those energies' mean size.", "method": "Plane-wave PAW DFT. rev-vdW-DF2 made the structures and vibrations, from starts that learned potentials proposed, and r²SCAN+rVV10, optB88-vdW and RPBE are single points on those structures. optB88-vdW is close kin to rev-vdW-DF2, so their agreement shows little, and RPBE has no dispersion, so it binds large fragments too weakly. A star marks what is adsorbed. Each fragment is alone in its cell on a clean face, where a film that grows is crowded and rough. Energies are electronic, with no zero-point energy unless they say so. The slab is W64, with its lowest 32 atoms held, in a cell of 1.14 nm² by 25 Å, with a dipole correction. Its k-mesh is 3×3 for structures and 3×3 for energies, which are extrapolated from a Gaussian smearing of 0.2 eV. Each energy had a search for lower electronic states. rev-vdW-DF2's also tested for a magnet, and the other methods have spin only where it found one. Free molecules and solids were relaxed in rev-vdW-DF2 too, in cells and meshes of their own, and each method has one cutoff for them and the slab. Atoms count as bonded within 1.22 times the sum of their covalent radii plus 0.1 Å, and hollows of different stacking aren't told apart. Wavenumbers are with the slab held still, so by the reduced mass the stretch of a bond to one of its atoms is too low, by up to about half where that atom is much the lighter.", "search": "The learned potential PET-MAD relaxed 112 starts, which were made by docking it at random sites. It then tried 64 changes to the lowest. Another learned potential relaxed 144 more starts. DFT relaxed 5 of the proposed structures.", "known_errors": ["Against 9 binding energies of H, O and small molecules on Ru, Rh and Ir, derived from measurements, the mean absolute error was 0.33 eV (29% of the mean size) in rev-vdW-DF2, 0.49 (43%) in r²SCAN+rVV10, 0.33 (29%) in optB88-vdW and 0.29 (25%) in RPBE. In rev-vdW-DF2, all of them were too strong. RPBE's error is mostly that of NH₃ and two alkanes, which it binds too weakly or not at all. In rev-vdW-DF2, 7 differences between them of over 0.2 eV (0.61 on average) were 25% off, and 100% had the right sign. So rev-vdW-DF2 missed our pass mark (0.2 eV and 25%, with differences under 50% off and 85% right in sign). Trends between faces are barely tested. No measured case had a halogen, a precursor or a large ligand, or was on Mo or a compound.", "A random 75 early fragments were searched again, about three times as hard and from another seed. In rev-vdW-DF2 that found a state over 0.1 eV lower (3% of a mean formation energy) in 6 of them, by at most 0.8 eV. The larger ones among them had had about 50 to 65 starts on PET-MAD, where later ones have 112."], "adsorption_energy_eV": {"reaction": "BF3(g) → BF3*", "rev-vdW-DF2": -0.64, "r²SCAN+rVV10": -0.93, "optB88-vdW": -0.63, "RPBE": 0.07, "range": "1.00 eV, 176% of their mean size (0.30 eV without RPBE)", "signs": "differ, but only by RPBE's"}, "formation_energy_eV": {"reaction": "3 HF(g) + BH3(g) → BF3* + 3 H2(g)", "rev-vdW-DF2": -4.79, "r²SCAN+rVV10": -5.23, "optB88-vdW": -4.86, "RPBE": -3.73, "range": "1.50 eV, 32% of their mean size (0.44 eV without RPBE)", "signs": "agree"}, "desorption": {"about": "Whole, by detailed balance with an ideal gas, assuming that every collision sticks with no barrier, on 15 sites a nm². It may react sooner. The adsorbate's atoms vibrate harmonically on a rigid slab, with imaginary modes and those under 50 cm⁻¹ raised to that, which understates the entropy of what is loosely bound.", "°C": [200, 300, 400], "rev-vdW-DF2_zero_point_change_on_adsorbing_eV": -0.02, "free_energy_of_adsorption_at_10_Pa_eV": {"rev-vdW-DF2": [0.55, 0.79, 1.03], "r²SCAN+rVV10": [0.25, 0.5, 0.73], "optB88-vdW": [0.56, 0.8, 1.04]}, "log10_rate_constant_per_s": {"rev-vdW-DF2": [9.8, 10.9, 11.6], "r²SCAN+rVV10": [6.7, 8.3, 9.4], "optB88-vdW": [9.9, 11.0, 11.7], "range": [3.2, 2.7, 2.3]}, "unbound_at_this_structure_or_too_weakly_bound_for_a_rate_in": ["RPBE"]}, "in_rev-vdW-DF2": {"bonded": "F to 1 W (×3); B to 3 W", "bonds_to_the_slab_Å": {"F1–W(s)": [2.52], "B2–W(s)": [2.47, 2.61, 2.61], "F3–W(s)": [2.34], "F4–W(s)": [2.34]}, "own_bonds_Å": {"F1–B2": 1.4, "B2–F3": 1.43, "B2–F4": 1.43}, "bader_charge_e": -0.83, "bader_charges_e": {"F1": -0.83, "B2": 1.65, "F3": -0.83, "F4": -0.83}, "work_function_eV": {"clean": 5.02, "with_it": 5.16}, "d_band_centre_of_the_bonded_atoms_when_clean_eV": 0.0, "largest_move_of_a_slab_atom_Å": 0.06, "wavenumbers_cm-1": "83 104 117 136 181 212 377 386 573 765 930 1024", "poses_and_their_eV_above_it_on_the_structures_mesh": [["F to 1 W (×3); B to 3 W", 0.0], ["no bond to the slab", 0.42]], "structure_Å": "F1 0.00 0.00 2.52; B2 1.05 -0.74 1.97; F3 2.32 -0.21 2.36; F4 0.97 -2.11 2.36; W(s) -0.17 0.12 0.01; W(s) 0.75 -2.49 0.06; W(s) 2.60 0.12 0.06"}, "run_times": ["a search for a fragment's poses with the learned potential PET-MAD (68 atoms): 316 s on 16 vCPUs (Intel Xeon).", "relaxations with a learned potential, and not DFT (68 atoms): 6 s on one shared H100.", "rev-vdW-DF2 relaxation of a slab, 6 runs (64 to 68 atoms): 78 to 437 s each on 16 vCPUs (AMD EPYC, Intel Xeon).", "rev-vdW-DF2 single point on a slab, with a search for lower electronic states, 3 runs (64 to 68 atoms): 122 to 322 s each on 16 vCPUs (AMD EPYC, Intel Xeon).", "r²SCAN+rVV10 single point on a slab, with a search for lower electronic states, 2 runs (64 to 68 atoms): 151 to 306 s each on 16 vCPUs (AMD EPYC, Intel Xeon).", "optB88-vdW single point on a slab, with a search for lower electronic states, 2 runs (64 to 68 atoms): 45 to 57 s each on 16 vCPUs (AMD EPYC).", "RPBE single point on a slab, with a search for lower electronic states, 2 runs (64 to 68 atoms): 29 to 66 s each on 16 vCPUs (AMD EPYC, Intel Xeon).", "rev-vdW-DF2 force constants of an adsorbate by finite differences in the DFT code (68 atoms): 889 s on 16 vCPUs (Intel Xeon)."]}